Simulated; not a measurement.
{"formula": "CsRbPdH2", "space_group": "R3m", "property": "band gap", "method": {"name": "HSE06, without phonons or spin–orbit coupling, but for the values that name the coupling", "program": "dft", "known_error": "In our tests on nine compounds of Pd, Pt or Ir without moments, none an oxide, fluoride or chloride, HSE06 missed the measured gap by 0.3 eV on average, either way."}, "notes": ["HSE06's band edges were sought on its k-mesh, at points where the ground state's bands lie at or near their edges, and where its own levels pointed to a narrower gap. So a place that symmetry doesn't fix is usually taken from those bands, and is only rough.", "Coordinates of k are in the reciprocal axes of the conventional cell."], "values": {"band_gap_eV": 2.71, "gap_type": "indirect", "valence_top_at": "near k = (0.28, 0.36, 1)", "conduction_bottom_at": "near k = (0, 0.4, 0.11)", "least_direct_gap_eV": 2.86, "least_direct_gap_at": "near k = (0, 0.45, 0.15)", "band_gap_with_spin_orbit_eV": 2.66}, "structure": {"cell": {"a": 5.318, "c": 18.25}, "sites": [["Cs", "3a", 0, 0, 0], ["Rb", "3a", 0, 0, 0.4962], ["Pd", "3a", 0, 0, 0.7444], ["H", "3a", 0, 0, 0.6516], ["H", "3a", 0, 0, 0.8355]], "relaxed_in": "r²SCAN+rVV10", "starting_structure": "a calculated one from the Open Quantum Materials Database"}, "ground_state": {"method": "r²SCAN+rVV10", "program": "dft", "energy_above_hull_meV_per_atom": 28, "band_gap_eV": 2.07, "magnetic_order": "none"}, "notes_on_the_results": {"notes": ["The gap with spin–orbit coupling is HSE06's, less the 0.05 eV that the coupling takes from the gap in r²SCAN on this structure."]}, "run_times": {"this_property": ["HSE06 single point with band energies (5 atoms, 108 k-points, bands at 5 k-points): 14 s on 16 vCPUs (AMD EPYC).", "r²SCAN single point, 2 runs (5 atoms): 8 s (108 k-points) and 8 s (245 k-points) on 4 vCPUs.", "r²SCAN single point with band energies, 3 runs (5 atoms, 108 k-points): from 7 s (bands at 31 k-points) to 8 s (bands at 53 k-points) on 4 vCPUs, summing to 23 s.", "r²SCAN+SOC single point with band energies (5 atoms, 108 k-points, with a search for the band edges over many further k-points): 13 s on 16 vCPUs (Intel Xeon).", "Together these used 9.8 vCPU-minutes.", "Of these, the runs added for a study of the band edges with spin–orbit coupling (methods run: r²SCAN, r²SCAN+SOC) used 6.1 vCPU-minutes.", "A calculation may also rest on runs that weren't added for it."]}}